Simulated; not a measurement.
{"formula": "Ti6SnBi", "space_group": "Pm-3", "property": "magnetic ground state among collinear orders", "method": {"name": "r²SCAN", "program": "dft", "known_error": "On metals with no moment on V to Ni or in an f shell in our tests, it told rightly whether a magnet has a net moment or is an antiferromagnet in 4 of 7, gave moments to 7 of 18 that have no magnetic order, and made weak magnets' moments several times too large. Its competing phases and elements may have used any of our builds. Put on one zero, their energies agreed within 0.13 meV per atom in nine of ten, but about one magnetic run in fifty ended in another state."}, "notes": ["The moments are spins alone, and a site's is that within a sphere whose radius is about 0.4 of its atom's shortest bond.", "The values with spin–orbit coupling rest on a further run, with no atom moved and the spins started along c. All the others leave it out.", "r²SCAN can give a metal moments that are too large, or that the real one lacks, and can choose the wrong order."], "caution": "Some of these results are doubtful; see the notes after them.", "values": {"magnetic_order": "ferromagnetic", "kind_of_order_is_decided_in_this_method": true, "net_moment_μB_per_formula_unit": 6.15, "magnetisation_T": 0.48, "site_moments_μB": {"Ti": 0.72, "Sn": -0.06, "Bi": -0.04}, "spin_polarisation_at_fermi_level_percent": -40, "with_spin_orbit": {"sizes_of_spin_moments_μB": {"Ti": 0.71}, "net_spin_moment_μB_per_formula_unit": 6.1}, "without_it_on_the_same_k_points": {"sizes_of_spin_moments_μB": {"Ti": 0.71}, "net_spin_moment_μB_per_formula_unit": 6.12}, "list_of_orders": [{"order": "parallel spins", "energy_meV_per_magnetic_atom": 0}, {"order": "spins opposed in none of the Ti–Ti pairs at 2.60 Å and 1/3 at 2.69 Å", "energy_meV_per_magnetic_atom": 16.3}, {"order": "spins opposed in half of the Ti–Ti pairs at 2.60 Å and half at 2.69 Å (0.7 μB on only 2/3 of the Ti)", "energy_meV_per_magnetic_atom": 16.4}, {"order": "spins opposed in none of the Ti–Ti pairs at 2.60 Å and all at 2.69 Å", "energy_meV_per_magnetic_atom": 20}, {"order": "spins opposed in all of the Ti–Ti pairs at 2.60 Å and none at 2.69 Å (0.5 μB on Ti)", "energy_meV_per_magnetic_atom": 33}]}, "structure": {"cell": {"a": 5.292}, "sites": [["Ti", "6f", 0.2454, 0, 0.5], ["Sn", "1a", 0, 0, 0], ["Bi", "1b", 0.5, 0.5, 0.5]], "relaxed_in": "r²SCAN", "starting_structure": "a calculated one from the Open Quantum Materials Database"}, "ground_state": {"method": "r²SCAN", "program": "dft", "energy_above_hull_meV_per_atom": 3}, "notes_on_the_results": {"notes": ["By their coarse meshes of k-points, the list's energies can be several meV off.", "The polarisation is averaged over about 0.1 eV, and is negative since it favours the minority spin.", "This is the lowest state found from ten collinear starts. The list's distances and energies, per Ti, are from rougher runs with fewer k-points, on the structure relaxed from parallel spins. With the two compared states relaxed and with the full k-points, the best other state (spins opposed in 1/3 of the pairs at 2.60 Å and 1/3 at 2.69 Å) lies 12.1 meV per Ti higher. The list leaves out further states, from +26 up."]}}